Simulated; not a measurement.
{"formula": "Sc2Rh3Si", "space_group": "P6_3/mmc", "property": "Bader charges", "method": {"name": "r²SCAN, with Bader's analysis of the density", "program": "our DFT code", "known_error": "In our tests on over 100 crystals, our DFT code's and VASP's mean charges of an element differed by 0.01 e in the median, and by about 0.3 e at most, in perchlorates, where our DFT code's match a calculation with all the electrons."}, "notes": ["A Bader charge is not an oxidation state: in a salt it's usually smaller, and in an alloy it also counts how the atoms share the space.", "Our own script averages the atoms' charges, and gives any maximum of the density on a bond between two like atoms of a non-metal or metalloid to those atoms.", "Electrons between the atoms, as in an electride, count as an atom's unless the density has a maximum there."], "structure": {"cell": {"a": 5.375, "c": 7.502}, "sites": [["Sc", "4f", "1/3", "2/3", 0.0584], ["Rh", "6h", 0.8314, 0.6628, 0.25], ["Si", "2a", 0, 0, 0]], "relaxed_in": "r²SCAN", "starting_structure": "a calculated one from the Alexandria database"}, "values": {"mean_charges_e": {"Sc": 1.57, "Rh": -1.19, "Si": 0.44}, "mean_basin_volumes_Å3": {"Sc": 10.8, "Rh": 19.8, "Si": 12.7}}, "ground_state": {"method": "r²SCAN", "program": "our DFT code", "energy_above_hull_meV_per_atom": 50, "magnetic_order": "none"}, "run_times": {"this_property": ["Our DFT code, r²SCAN single point with Bader charges (12 atoms, 567 k-points): 26 s on 4 vCPUs (AMD EPYC)."]}}